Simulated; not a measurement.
{"title": "On bare α-Fe₂O₃(01-12), NbF₅ converts the oxide: one Fe atom leaves with F ligands, and the rest of the reagent stays", "sort": "conversion", "process": "A model of a step in thermal atomic layer etching. Materials and reagents are varied systematically, so this pair needn't be a known or workable etch.", "surface": "bare α-Fe₂O₃(01-12). The reacting atom is one of the top Fe atoms, chosen for its low coordination. It starts with 5 O as neighbours.", "notation": "Each energy is that of its equation's right side less the left, so it's negative where energy is released. What isn't in square brackets is a gas.", "series": [{"series": "On oxides, NbF₅ converts the oxide: a metal atom leaves with F ligands, and the rest of the reagent stays", "what_changes": "the surface", "here": "bare α-Fe₂O₃(01-12)"}, {"series": "On bare α-Fe₂O₃(01-12), a reagent converts the oxide: one Fe atom leaves with F ligands, and the rest of the reagent stays", "what_changes": "the reagent", "here": "NbF₅"}], "method": {"slab": "The slab was cut from the crystal, at r²SCAN+rVV10's lattice, as a stoichiometric and nonpolar one whose ending the learned potential PET-MAD chose. Both its sides were relaxed in r²SCAN+rVV10 before its lowest atoms were held. Its ions start in high spin, in an antiferromagnetic order. The searches for lower electronic states keep that order, and no Hubbard U is used. For this record DFT relaxed all but the 50 held atoms of the slab's 150 (Fe₆₀O₉₀), in a periodic cell of 11.36 by 11.91 Å at 86° (1.35 nm²) that is 30 Å high.", "dft": "Plane-wave PAW DFT in our DFT code, with a cutoff of 570 eV (around which the plane waves fade out), the Γ point alone, Gaussian smearing of 0.02 eV and a dipole correction. Each gas is one molecule in a box, at the same cutoff. Structures were converged on r²SCAN+rVV10's own forces, to 0.03 eV/Å unless a doubt says otherwise, by our optimiser, in which a learned potential only chooses the next point. Each energy is then a single point with a search for lower electronic states, magnetic ones included. The values in HSE06-D3(BJ), rev-vdW-DF2, RPBE and ωB97M-V are such single points on r²SCAN+rVV10's structures, and not those methods' own minima or saddles. RPBE has no dispersion term, so can put a state that dispersion binds, as it does a large adsorbed molecule, far too high.", "search": "Each changed surface was searched with the potential PET-MAD-S 1.6, learned from r²SCAN without spin, with D3(BJ) added, in 432 relaxations from random starts, short hot dynamics, ligands placed anew and hops of anions. That potential was shown Ga in place of Fe. The lowest forms were then annealed and ranked again by a second learned potential, for further starts. Only forms in which every ligand is whole and bonded to some metal atom or the new centre, and no other metal atom has moved by over 1.6 Å, were counted. Those counts include a deeper search, from new starts and with more moves of anions, for the surface with 1 Nb in place of its Fe atom, and 2 F adsorbed. Molecules' shapes and spins were searched with the learned potential OrbMol-v2. DFT relaxed the lowest one or few of each, and its own lowest is given. A lower form may exist."}, "known_errors": ["This sort of step hasn't been checked against measurements on surfaces.", "A search with twice the effort and another seed led DFT to a form of one of the changed surfaces over 0.1 eV lower in 11 of 46 repeated cases (by up to 1.33 eV). Those repeats were made without any deeper search. On halides, slabs with 1.5 to 2.1 times the atoms changed 12 cases' energies by 0.076 eV on average (2.1% of their mean size), and by at most 0.22. VASP, on the same structures and where it found the same total moments, changed 26 cases' energies by 0.035 eV on average (1.3% of their mean size), and by at most 0.18. A finer k-mesh changed 24 cases' energies by 0.007 eV on average (0.2% of their mean size), and by at most 0.08.", "With two or more ligands on the atom, one search alone can miss a far lower form. ", "Molecules and crystals passed our check of the changes between like cases, against measured or tabulated enthalpies, which include the vibrations that these energies lack. r²SCAN+rVV10's mean errors, with their shares of the enthalpies' mean size, were 0.17 eV (5%) for 19 sublimations of halides, 0.10 eV (9%) for 13 gaseous dimers and adducts, 0.31 eV (33%) for 9 gas reactions that each exchange two to four F for Cl (half of it from InF₃ alone) and 0.33 eV (35%) for 4 reactions that form gaseous acetylacetonates. In the first two groups its values mostly lie above the enthalpies. On r²SCAN+rVV10's structures the four shares were 4, 8, 50 and 52% in HSE06-D3(BJ); 11, 10, 39 and 46% in rev-vdW-DF2; 43, 42, 41 and 53% in RPBE; 4, 5, 35 and 24% in ωB97M-V.", "Energies are electronic ones, extrapolated to no smearing, with no zero-point, thermal or entropy terms and no spin–orbit coupling. They hold for this slab and coverage, and the slab's size wasn't varied for this case.", "These are differences between minima. No barrier was calculated, nor any decomposition of the ligands, and each gas is the one written molecule, though some would condense or form larger ones.", "A conversion counts from the free reagent and the bare surface, so it includes the binding of all that stays. The merely adsorbed reagent may lie far lower, so a negative value doesn't show that the oxide is etched."], "values": [{"quantity": "energy of the conversion", "definition": "[the starting surface] + NbF₅ → [the surface with 1 Nb in place of its Fe atom, and 2 F adsorbed] + FeF₃", "eV": {"r²SCAN+rVV10": 0.26, "HSE06-D3(BJ)": -0.5, "rev-vdW-DF2": 0.81, "RPBE": 0.81, "ωB97M-V": -0.33}, "agreement": "The 4 methods with dispersion disagree on the sign, and span 1.31 eV, at least twice the size of r²SCAN+rVV10's value. RPBE, without dispersion, has the same sign as r²SCAN+rVV10."}], "notes": ["HSE06-D3(BJ)'s values are less sure, since the program warned of the starting surface and the surface with 1 Nb in place of its Fe atom, and 2 F adsorbed (dispersion reference change).", "D3's coefficients for Fe switch near these structures, by a step of about 0.14 eV for each such atom, so HSE06-D3(BJ)'s values, and any that build on them, are less sure."], "states": {"about": "All of these are r²SCAN+rVV10's, unless a key names another method. An atom's number is its place in the cell, and a bonded neighbour is any atom within about 1.3 times the sum of the covalent radii. Atoms' moments are Hirshfeld's. A slab's gap and edges are those of the whole thin slab at its k-points, surface states and underside included, so they aren't the material's own. Where a molecule has no bound empty level, its LUMO is a state of its box. The dipole is the whole cell's, and is positive where its positive end is on top. Numbers differ from state to state. Positions are those of the reacting atom, its ligands and their bonded neighbours, or of the atoms around a vacancy, with the vacuum along +z.", "each": [{"state": "the starting surface", "formula": "Fe₆₀O₉₀", "bonded_neighbours_Å": {"Fe35": "O137 1.84, O134 1.89, O103 1.97, O101 1.98, O102 2.18"}, "bonds_that_tie_it_to_the_surface_Å": {"Fe35": [1.84, 1.89, 1.97, 1.98, 2.18]}, "bader_charges_e": {"Fe35": 1.76}, "moments_muB": {"cell": 0.0, "Fe35": -3.85, "sizes on the other Fe": "3.85 to 3.90"}, "gap_eV": {"r²SCAN+rVV10": 1.35, "HSE06-D3(BJ)": 3.24}, "band_edges_from_the_vacuum_eV": {"r²SCAN+rVV10": {"highest_filled": -5.79, "lowest_empty": -4.45}, "HSE06-D3(BJ)": {"highest_filled": -6.78, "lowest_empty": -3.55}}, "dipole_e_Å": 0.01, "positions_Å": "Fe35 8.18 10.28 15.08; O101 9.91 11.05 14.50; O102 9.13 8.40 14.50; O103 7.46 10.23 13.24; O134 6.82 9.03 15.50; O137 7.30 11.84 15.50"}, {"state": "NbF₅", "formula": "NbF₅", "bonded_neighbours_Å": {"Nb1": "F4 1.84, F6 1.84, F5 1.84, F3 1.87, F2 1.87"}, "bader_charges_e": {"Nb1": 3.08, "F6": -0.6}}, {"state": "the surface with 1 Nb in place of its Fe atom, and 2 F adsorbed", "formula": "Fe₅₉NbO₉₀F₂", "other_starts_relaxed_by_dft_lie_higher_by_eV": [0.08, 0.08], "bonded_neighbours_Å": {"Nb150": "O136 1.82, O133 1.91, O100 2.04, O101 2.18, O102 2.26, F152 1.86"}, "bonds_that_tie_it_to_the_surface_Å": {"Nb150": [1.82, 1.91, 2.04, 2.18, 2.26]}, "ligands'_bonds_to_metal_atoms_Å": ["F: F151–Fe38 1.78", "F: F152–Nb150 1.86"], "bader_charges_e": {"Nb150": 2.86, "F151": -0.67, "F152": -0.65, "sum over the ligands": -1.31}, "moments_muB": {"cell": 5.0, "Nb150": 0.09, "F151": 0.26, "sizes on the other Fe": "3.85 to 3.99"}, "gap_eV": {"r²SCAN+rVV10": 1.2, "HSE06-D3(BJ)": 3.0}, "band_edges_from_the_vacuum_eV": {"r²SCAN+rVV10": {"highest_filled": -6.42, "lowest_empty": -5.22}, "HSE06-D3(BJ)": {"highest_filled": -7.47, "lowest_empty": -4.47}}, "dipole_e_Å": -0.52, "positions_Å": "Fe38 7.49 13.84 15.43; O100 9.87 11.04 14.49; O101 9.13 8.43 14.52; O102 7.49 10.18 13.34; O133 6.80 9.01 15.56; O136 7.35 11.77 15.55; Nb150 8.28 10.20 15.46; F151 6.93 14.26 17.06; F152 9.08 10.00 17.13"}, {"state": "FeF₃", "formula": "FeF₃", "other_starts_relaxed_by_dft_lie_higher_by_eV": [0.0], "bonded_neighbours_Å": {"Fe1": "F3 1.75, F4 1.75, F2 1.75"}, "bader_charges_e": {"Fe1": 1.92, "F2": -0.64, "F3": -0.64, "F4": -0.64}, "moments_muB": {"molecule": 5.0, "Fe1": 4.18, "F2": 0.27, "F3": 0.27, "F4": 0.27}, "homo_lumo_gap_eV": {"r²SCAN+rVV10": 2.2, "HSE06-D3(BJ)": 4.5}, "positions_Å": "Fe1 8.20 8.01 8.03; F2 6.78 8.03 6.99; F3 9.23 6.60 8.08; F4 8.58 9.41 9.02"}]}, "run_times": ["r²SCAN+rVV10 relaxation in our DFT code, with the learned potential PET-MAD choosing the steps, 4 runs (150 to 152 atoms): 288 to 1,585 s each on 16 vCPUs (AMD EPYC, Intel Xeon).", "r²SCAN+rVV10 single point in our DFT code, with a search for lower electronic states, 4 runs (150 to 152 atoms): 230 to 1,010 s each on 16 vCPUs (AMD EPYC, Intel Xeon).", "search for low forms with the learned potential PET-MAD and D3(BJ), 4 runs (152 atoms): 1,963 to 3,740 s each on 16 vCPUs (AMD EPYC, Intel Xeon).", "search for low forms with the learned potential PET-MAD and D3(BJ) (150 atoms): 2,858 s on 32 vCPUs (AMD EPYC).", "rev-vdW-DF2 single point in our DFT code, with a search for lower electronic states, 2 runs (150 to 152 atoms): 80 to 145 s each on 16 vCPUs (AMD EPYC).", "RPBE single point in our DFT code, with a search for lower electronic states, 2 runs (150 to 152 atoms): 80 to 111 s each on 16 vCPUs (AMD EPYC, Intel Xeon 6975P-C).", "HSE06-D3(BJ) single point in our DFT code, with a search for lower electronic states (150 atoms): 29 s on one H200.", "ωB97M-V single point in our DFT code, with a search for lower electronic states, 2 runs (150 to 152 atoms): 61 to 102 s each on one H100.", "search for a molecule's low forms with the learned potential OrbMol-v2, 2 runs (4 to 6 atoms): 16 to 37 s each on 8 vCPUs (AMD EPYC).", "r²SCAN+rVV10 relaxation of a molecule in our DFT code, with the learned potential OrbMol-v2 choosing the steps, 3 runs (4 to 6 atoms): 16 to 58 s each on 16 vCPUs (AMD EPYC).", "r²SCAN+rVV10 single point of a molecule in our DFT code, with a search for lower electronic states, 3 runs (4 to 6 atoms): 39 to 60 s each on 8 vCPUs (AMD EPYC).", "rev-vdW-DF2 single point of a molecule in our DFT code, with a search for lower electronic states, 2 runs (4 to 6 atoms): 20 to 31 s each on 8 vCPUs (AMD EPYC).", "RPBE single point of a molecule in our DFT code, with a search for lower electronic states, 2 runs (4 to 6 atoms): 11 to 19 s each on 8 vCPUs (AMD EPYC).", "HSE06-D3(BJ) single point of a molecule in our DFT code, with a search for lower electronic states, 2 runs (4 to 6 atoms): 12 to 14 s each on one H200.", "ωB97M-V single point of a molecule in our DFT code, with a search for lower electronic states, 2 runs (4 to 6 atoms): 12 to 18 s each on one H200.", "anneals by molecular dynamics, and relaxations with a learned potential, and not DFT (152 atoms): 129 s on one shared H100.", "HSE06-D3(BJ) single point in our DFT code, with a search for lower electronic states (152 atoms): 24 s on one H100."]}